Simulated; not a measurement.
{"formula": "Zr5P2S4", "space_group": "R-3m", "property": "one free layer's structure and bands, and the energy to peel it off the crystal", "method": {"name": "r²SCAN+rVV10", "program": "dft", "known_error": "In our tests its exfoliation energies lay within the wide scatter of measurements for three crystals and 35% under the one measurement for a fourth, and of gapless layers only graphene has been compared, whose work function it put 0.3 eV too low."}, "notes": ["The layer's values leave out spin–orbit coupling.", "The shortest contact between the crystal's layers is S–S.", "The layer was relaxed with about 14 Å of vacuum between its images, keeping its symmetry, and wasn't tested for distortions or unstable vibrations. Its cell is converged to about 0.3% by its stress, with any steps made between relaxations in fixed cells.", "The space group and the ground state are the bulk crystal's, as are the sizes of the errors in the later notes, though their warnings about the method hold for the layer too."], "structure": {"free_layer": {"layer_group_in_its_standard_setting": "p-3m1", "cell": {"a": 3.619, "b": 3.619, "gamma": 120.0}, "columns": ["element", "x", "y", "height_Å"], "atoms": [["Zr", 0.6667, 0.3333, -6.445], ["Zr", 0.0, 0.0, -3.424], ["Zr", 0.0, 0.0, 0.0], ["Zr", 0.0, 0.0, 3.424], ["Zr", 0.3333, 0.6667, 6.445], ["P", 0.3333, 0.6667, -4.881], ["P", 0.6667, 0.3333, 4.881], ["S", 0.0, 0.0, -7.916], ["S", 0.6667, 0.3333, -1.641], ["S", 0.3333, 0.6667, 1.641], ["S", 0.0, 0.0, 7.916]], "relaxed_in": "r²SCAN+rVV10"}, "bulk_crystal": {"cell": {"a": 3.619, "c": 56.271}, "sites": [["Zr", "3a", 0, 0, 0], ["Zr", "6c", 0, 0, 0.0608], ["Zr", "6c", 0, 0, 0.4479], ["P", "6c", 0, 0, 0.2466], ["S", "6c", 0, 0, 0.1407], ["S", "6c", 0, 0, 0.3625]], "relaxed_in": "r²SCAN+rVV10", "starting_structure": "a guess, made by putting other elements into another crystal's structure, and relaxing or resizing it with learned potentials"}}, "values": {"exfoliation_energy_meV_per_Å2": 23.0, "exfoliation_energy_meV_per_atom": 24, "layer_band_gap_eV": 0.0, "layer_states_at_fermi_level_per_eV_per_atom": 0.29, "layer_work_function_eV": 5.79, "layer_magnetic_order": "none", "layer_thickness_between_outermost_nuclei_Å": 15.83, "layer_strain_when_freed_percent": 0.0, "layer_spacing_in_the_crystal_Å": 18.76, "shortest_contact_between_layers_Å": 3.59}, "ground_state": {"method": "r²SCAN+rVV10", "program": "dft", "energy_above_hull_meV_per_atom": 84, "magnetic_order": "none"}, "run_times": {"this_property": ["r²SCAN+rVV10 single point, 7 runs (11 atoms): from 8 s (225 k-points, spin-polarised, cell with vacuum) to 21 s (900 k-points) on 16 vCPUs, summing to 87 s.", "r²SCAN+rVV10 single point, 2 runs (11 atoms, 225 k-points, cell with vacuum): 19 to 24 s each on 4 vCPUs (Intel Xeon).", "r²SCAN+rVV10 relaxation in a fixed cell, 2 runs (11 atoms, 225 k-points, cell with vacuum): 10 s (4 steps) and 10 s (5 steps) on 16 vCPUs (Intel Xeon).", "r²SCAN+rVV10 single point with band energies (11 atoms, 225 k-points, bands at 107 k-points, cell with vacuum): 8 s on 16 vCPUs (AMD EPYC).", "Together these used 34 vCPU-minutes."]}}